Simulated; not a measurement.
{"formula": "CuBr", "space_group": "F-43m", "property": "relaxed structure and ground state", "method": {"name": "r²SCAN0", "program": "dft", "in_general": "The crystal is relaxed with density functional theory in a plane-wave PAW code, using r²SCAN0, a hybrid of r²SCAN with a quarter of exact exchange, with spin. DFT starts from a learned potential's guess (PET-MAD or PET-OMat) where that lies near the starting structure, and from the starting structure too where the guess goes far. A few collinear magnetic orders are tried wherever a moment survives, and the relaxation keeps the starting symmetry unless such an order lowers it. All this is at 0 K, for perfectly ordered crystals, without zero-point energy, spin–orbit coupling, a Hubbard U or long-range dispersion forces. Here r²SCAN relaxes each crystal first and searches its magnetic orders. r²SCAN0 then relaxes it again on a coarser k-mesh, and its energy is corrected to the usual mesh by the change that r²SCAN shows between the two. In HSE06, where we tested it, that leaves an error of about 2 meV per atom in an insulator, and up to 20 in a metal. Where both functionals give a crystal no moments and a gap of over 0.15 eV, and r²SCAN shows that the coarser mesh displaces its structure, that is corrected in the same way."}, "structure": {"cell": {"a": 5.692}, "sites": [["Cu", "4a", 0, 0, 0], ["Br", "4c", 0.25, 0.25, 0.25]], "relaxed_in": "r²SCAN0", "starting_structure": "a measured one from the Crystallography Open Database", "before_relaxation": {"space_group": "F-43m", "cell": {"a": 5.695}, "sites": [["Cu", "4a", 0, 0, 0], ["Br", "4c", 0.25, 0.25, 0.25]]}}, "values": {"volume_Å3_per_atom": 23.05, "density_g_per_cm3": 5.17, "formation_energy_eV_per_atom": -0.596, "band_gap_eV": 3.15, "least_direct_gap_eV": 3.15, "magnetic_order": "none"}, "measured": ["Measured at an unlisted temperature: a = 5.695 Å (Hull and Keen, Physical Review B, 1994; COD 9013929). The relaxed volume is 0.2% smaller."], "notes_on_the_results": {"notes": ["Relaxed CuBr: space group F-43m, 2 atoms in the primitive cell, 23.05 Å³ per atom, 5.17 g/cm³", "Neighbours: Cu has 4 Br at 2.46 Å [CuBr₄ tetrahedron]. Br has 4 Cu at 2.46 Å.", "Formation energy: −0.596 eV per atom, from fcc Cu (space group Fm-3m) and solid Br₂ (space group Cmce).", "Magnetism: no moments. No lower state with moments came from a search in r²SCAN, or from a start with high spins in r²SCAN0.", "r²SCAN had relaxed the crystal to 22.61 Å³ per atom.", "Band gap (r²SCAN0): 3.15 eV, direct, at Γ. On this structure r²SCAN's gap is 0.87 eV, and direct."]}, "run_times": {"this_calculation": ["r²SCAN single point, 8 runs: from 1 s (2 atoms, 7×7×7 k-mesh, light settings) to 14 s (4 atoms, 256 k-points, spin-polarised, light settings) on 4 vCPUs (Intel Xeon), summing to 33 s.", "r²SCAN relaxation (2 atoms, 432 k-points, 4 steps): 5 s on 4 vCPUs (Intel Xeon).", "r²SCAN0 single point, 5 runs (2 atoms): from 4 s (6×6×6 k-mesh) to 9 s (6×6×6 k-mesh, spin-polarised) on 16 vCPUs (Intel Xeon), summing to 30 s.", "PBEsol+U single point (2 atoms, 4×4×4 k-mesh, spin-polarised): 2 s on 4 vCPUs (Intel Xeon).", "r²SCAN0 relaxation (2 atoms, 6×6×6 k-mesh, 4 steps): 2.4 min on 16 vCPUs (Intel Xeon).", "r²SCAN single point with band energies, 2 runs (2 atoms, 8×8×8 k-mesh): 3 s (bands at 96 k-points) and 7 s (bands at 2 k-points) on 4 vCPUs (Intel Xeon).", "Together these used 49 vCPU-minutes."]}}